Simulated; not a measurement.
{"formula": "C12H18O2S", "space_group": "P-1", "property": "relaxed structure and formation energy", "method": {"name": "r²SCAN+rVV10", "program": "dft", "known_error": "On molecular and organic crystals with hydrogen in our tests, none with a Hubbard U, it put 14 formation energies 0.1 eV per atom below their measured enthalpies, and made volumes 5% too small, on average. Its competing phases and elements may have used any of our builds. Put on one zero, their energies agreed within 0.13 meV per atom in nine of ten, but about one magnetic run in fifty ended in another state."}, "notes": ["The hull is built from a list of measured and predicted phases of these elements, in the same method. Most of those were relaxed by a learned potential and then loosely by DFT, which in a few left the potential's cell as it was.", "The formation energy leaves out zero-point energy, which matters with so much hydrogen.", "The cohesive energy is relative to free atoms, and not to free molecules.", "An organic compound can lie far above the hull and still keep, since its bonds change only over high barriers.", "The groups are judged by their atoms' distances, and leave out bonds to metals.", "A label such as C1 counts that element's sites, in the structure's order.", "The formation energy is relative to graphite, H₂ molecules, O₂ molecules and orthorhombic S₈.", "Our list of phases has no other structure of this formula, so none was compared.", "In a crystal of molecules, the gap in r²SCAN+rVV10 was typically 35 to 45% narrower than by G₀W₀ in our tests."], "structure": {"cell": {"a": 6.488, "b": 8.085, "c": 10.794, "alpha": 97.88, "beta": 94.51, "gamma": 104.16}, "sites": [["C", "2i", -0.0023, 0.1656, 0.1914], ["C", "2i", 0.0232, 0.3508, 0.1664], ["C", "2i", 0.0433, 0.8555, 0.6713], ["C", "2i", 0.0623, 0.7357, 0.4688], ["C", "2i", 0.1806, 0.3302, 0.5661], ["C", "2i", 0.1934, 0.1746, 0.3589], ["C", "2i", 0.2066, 0.4122, 0.0897], ["C", "2i", 0.2239, 0.1256, 0.2232], ["C", "2i", 0.3038, 0.2698, 0.4644], ["C", "2i", 0.4172, 0.4073, 0.1606], ["C", "2i", 0.4211, 0.2214, 0.1703], ["C", "2i", 0.4318, 0.8712, 0.2551], ["H", "2i", 0.0511, 0.4373, 0.2568], ["H", "2i", 0.1191, 0.867, 0.4477], ["H", "2i", 0.1338, 0.9888, 0.6688], ["H", "2i", 0.1302, 0.6426, 0.8796], ["H", "2i", 0.1437, 0.6523, 0.4145], ["H", "2i", 0.1507, 0.9169, 0.9803], ["H", "2i", 0.1812, 0.3303, -0.0029], ["H", "2i", 0.2104, 0.5433, 0.0729], ["H", "2i", 0.2204, 0.2878, 0.6552], ["H", "2i", 0.227, 0.4719, 0.5861], ["H", "2i", 0.4143, 0.7351, 0.2604], ["H", "2i", 0.4289, 0.1534, 0.0765], ["H", "2i", 0.4363, 0.4815, 0.2556], ["H", "2i", 0.4403, 0.0841, 0.8015], ["H", "2i", 0.4777, 0.3144, 0.4759], ["H", "2i", 0.4681, 0.9447, 0.3506], ["H", "2i", 0.4358, 0.7807, 0.77], ["H", "2i", 0.4461, 0.5323, 0.8855], ["O", "2i", 0.1302, 0.7366, 0.5988], ["O", "2i", 0.1499, 0.9574, 0.8987], ["S", "2i", 0.1782, 0.8892, 0.1849]], "relaxed_in": "r²SCAN+rVV10", "before_relaxation": {"source": "a measured one from the Crystallography Open Database", "space_group": "P-1", "cell": {"a": 6.625, "b": 8.3, "c": 11.031, "alpha": 98.31, "beta": 93.66, "gamma": 102.37}, "sites": [["C", "2i", 0.0094, 0.168, 0.194], ["C", "2i", 0.03, 0.3465, 0.1695], ["C", "2i", 0.031, 0.852, 0.6712], ["C", "2i", 0.0488, 0.7332, 0.4719], ["C", "2i", 0.1844, 0.3264, 0.5586], ["C", "2i", 0.1982, 0.173, 0.3559], ["C", "2i", 0.2044, 0.4007, 0.0897], ["C", "2i", 0.227, 0.1235, 0.2217], ["C", "2i", 0.3052, 0.2634, 0.457], ["C", "2i", 0.4104, 0.3926, 0.1541], ["C", "2i", 0.4169, 0.2127, 0.1663], ["C", "2i", 0.4314, 0.8704, 0.252], ["H", "2i", 0.059, 0.421, 0.247], ["H", "2i", 0.103, 0.85, 0.4534], ["H", "2i", 0.108, 0.964, 0.6698], ["H", "2i", 0.112, 0.649, 0.8652], ["H", "2i", 0.124, 0.665, 0.429], ["H", "2i", 0.142, 0.915, 0.96], ["H", "2i", 0.183, 0.331, 0.01], ["H", "2i", 0.206, 0.51, 0.0717], ["H", "2i", 0.225, 0.286, 0.637], ["H", "2i", 0.225, 0.452, 0.5715], ["H", "2i", 0.419, 0.759, 0.257], ["H", "2i", 0.421, 0.148, 0.0825], ["H", "2i", 0.43, 0.456, 0.233], ["H", "2i", 0.455, 0.09, 0.79], ["H", "2i", 0.456, 0.301, 0.4646], ["H", "2i", 0.458, 0.924, 0.337], ["H", "2i", 0.466, 0.793, 0.7796], ["H", "2i", 0.467, 0.566, 0.892], ["O", "2i", 0.1173, 0.733, 0.5986], ["O", "2i", 0.1351, 0.9499, 0.893], ["S", "2i", 0.188, 0.895, 0.1846]]}}, "values": {"formation_energy_eV_per_atom": -0.161, "energy_above_hull_meV_per_atom": 170, "cohesive_energy_eV_per_atom": 4.5, "band_gap_eV": 4.19, "gap_is_direct": false, "least_direct_gap_eV": 4.24, "density_g_per_cm3": 1.39, "volume_Å3_per_atom": 8.18, "magnetic_order": "none", "covalent_groups_of_non_metals_per_formula_unit": {"C12H18O2S": 1}, "dimensions_of_bonding": 0, "is_polar": false, "nearest_neighbours_Å": {"H–O": 0.98, "C–H": 1.09, "C–C": 1.33, "C–O": 1.41, "C–S": 1.8}, "neighbours": {"C1": "1 O at 1.41 Å and 3 C (1 at 1.53, 1 at 1.55 and 1 at 1.60 Å)", "C2, C5, C7, C10 and C11": "2 H at 1.09 to 1.10 Å (106 to 107° apart) and 2 C at 1.50 to 1.53 Å (C–C–C 110 to 114°)", "C3": "1 H at 1.10 Å, 1 O at 1.41 Å and 2 C at 1.50 and 1.55 Å", "C4": "2 H at 1.09 and 1.10 Å (108° apart), 1 O at 1.44 Å and 1 C at 1.53 Å (O–C–C 113°)", "C6": "3 C (1 at 1.33, 1 at 1.50 and 1 at 1.51 Å)", "C8": "3 C (1 at 1.51, 1 at 1.52 and 1 at 1.60 Å) and 1 S at 1.84 Å", "C9": "1 H at 1.09 Å and 2 C at 1.33 and 1.50 Å (C–C–C 118°)", "C12": "3 H at 1.09 Å and 1 S at 1.80 Å", "H1, H2, H3, H4, H5, H7, H8, H9, H10, H11, H12, H13, H14, H15, H16, H17 and H18": "1 C at 1.09 to 1.10 Å", "H6": "1 O at 0.98 Å, facing 1 S at 2.25 Å (O–H···S 167°)", "O1": "2 C at 1.41 and 1.44 Å (107° apart)", "O2": "1 H at 0.98 Å and 1 C at 1.41 Å", "S": "2 C at 1.80 and 1.84 Å (99° apart)"}, "lowest_mixture_of_other_formulas": [{"formula": "CH4", "space_group": "I-43m", "share_of_atoms": 0.53, "formation_energy_eV_per_atom": -0.258, "structure_is_from": "the Materials Project"}, {"formula": "C", "share_of_atoms": 0.258}, {"formula": "H2O", "space_group": "R-3", "share_of_atoms": 0.182, "formation_energy_eV_per_atom": -1.067, "structure_is_from": "the Materials Project"}, {"formula": "S", "share_of_atoms": 0.03}], "energy_above_that_mixture_meV_per_atom": 170}, "measured": ["Measured at an unlisted temperature: a = 6.625 Å, b = 8.300 Å, c = 11.031 Å, α = 98.31°, β = 93.66° and γ = 102.37° (Ianelli et al., Acta Crystallographica C, 1996; COD 2004446). The relaxed volume is 7.4% smaller. In the measured cell, the relaxed fractional coordinates put every atom but H within 0.13 Å of its measured place, and every H within 0.30 Å. A measured place of H is often rough, above all where it was found with X-rays, which hardly see H and put it too near the atom that it is bonded to."], "notes_on_the_results": {"notes": ["DFT reaches this structure both by itself and after a learned potential has taken the relaxation's first steps. No distortion of lower symmetry was looked for, except any that an order of spins or orbitals brings, so the crystal may be unstable against one.", "Its volume ends 7% smaller than in the measured structure from which it began. The calculation leaves out thermal and zero-point expansion.", "The strongest bonds, judged by their lengths, form separate C₁₂H₁₈O₂S groups, and the shortest contact between those is H–H at 2.08 Å. Between atoms other than H it is O–O at 3.15 Å.", "No moments survive from a start with parallel spins.", "The band gap is indirect, from the zone-boundary point k = (0, 0.5, 0) to a point near k = (0.21, 0.03, −0.37). The least direct gap lies at a point near k = (0.12, 0.1, −0.36). Here k is in the reciprocal axes of the conventional cell."]}, "run_times": {"relaxation_and_ground_state": ["The learned potential PET-MAD, first guess at the structure, which DFT may not use (66 atoms): 61 s on 4 vCPUs (AMD EPYC).", "r²SCAN+rVV10 single point, 2 runs (66 atoms, 18 k-points, spin-polarised): 11 s each on 16 vCPUs (AMD EPYC).", "r²SCAN+rVV10 relaxation, 4 runs (66 atoms): from 10 s (24 k-points, 2 steps) to 24 s (18 k-points, 14 steps) on 16 vCPUs (AMD EPYC), summing to 72 s.", "r²SCAN+rVV10 single point with band energies, 3 runs (66 atoms, 24 k-points): from 13 s (bands at 30 k-points) to 17 s (bands at 38 k-points) on 16 vCPUs (AMD EPYC), summing to 47 s.", "Together these used 42 vCPU-minutes."]}}